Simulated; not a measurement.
{"formula": "Ta3NbOs2", "space_group": "Cmmm", "property": "plasma frequency and Fermi velocity", "method": {"name": "r²SCAN", "program": "The DFT code and BoltzTraP2 26.3.1", "known_error": "In our tests on 28 metals, its plasma frequencies missed the measured ones by 13% in the median and were mostly too high, most of all in the magnets Fe and FeSn, at 1.7 and 2.6 times the measured."}, "notes": ["BoltzTraP2 interpolated the bands from 342 irreducible k-points. The sums over the Fermi surface are at 300 K, without spin–orbit coupling. The plasma frequency is Drude's, unscreened. All electrons are taken to have one mean free path λ, which isn't calculated. Correlations that make electrons heavier are left out."], "structure": {"cell": {"a": 4.53, "b": 13.694, "c": 3.182}, "sites": [["Ta", "2a", 0, 0, 0], ["Ta", "4i", 0, 0.3326, 0], ["Nb", "2c", 0.5, 0, 0.5], ["Os", "4j", 0, 0.1692, 0.5]], "relaxed_in": "r²SCAN", "starting_structure": "a calculated one from the Alexandria database"}, "values": {"plasma_frequency_eV": 4.22, "rms_fermi_velocity_1e5_m_per_s": 6.23, "resistivity_times_mean_free_path_1e-16_ohm_m2": 18.4, "lowest_plasma_frequency_eV": 3.86, "highest_plasma_frequency_eV": 4.43, "resistivity_times_mean_free_path_along_best_axis_1e-16_ohm_m2": 16.3, "resistivity_times_mean_free_path_along_worst_axis_1e-16_ohm_m2": 24.4}, "ground_state": {"method": "r²SCAN", "program": "dft", "energy_above_hull_meV_per_atom": 31, "magnetic_order": "none"}, "notes_on_the_results": {"notes": ["The plasma frequency is 4.43 eV along a, 4.34 along c and 3.86 along b, with a root mean square of 4.22. On their own k-mesh, these sums have 0.29 states per eV and atom at the Fermi level.", "The resistivity times λ is 16.3 × 10⁻¹⁶ Ω m² along c, 16.4 along a and 24.4 along b, with a harmonic mean of 18.4.", "The remaining notes are on the crystal's structure and ground state.", "The crystal lies 31 meV per atom above another structure of this formula, one from our own calculations in space group P-3m1."]}, "run_times": {"this_property": ["r²SCAN single point with band energies, 2 runs (6 atoms, 432 k-points): 17 s (bands at 140 k-points) and 25 s (bands at 320 k-points) on 4 vCPUs (Intel Xeon).", "r²SCAN single point with band energies (6 atoms, 432 k-points, bands at 342 k-points): 9 s on 16 vCPUs (Intel Xeon).", "BoltzTraP2, band interpolation and Boltzmann transport, 2 runs (6 atoms, 6 bands): 8 s (140 irreducible k-points) and 8 s (342 irreducible k-points) on 4 vCPUs (Intel Xeon).", "Together these used 6.3 vCPU-minutes."]}}